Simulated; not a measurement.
{"material": "Mo₃Ge on diamond(001)", "family": "contacts to diamond", "design": {"semiconductor": "diamond", "face": "(001)", "contact": "Mo3Ge", "termination": null}, "name": "Mo₃Ge on diamond(001)", "semiconductor": "diamond", "semiconductor_face": "(001)", "contact": "Mo3Ge", "contact_structure": "A15", "contact_space_group": "Pm-3n", "spin": "none, so any magnetic order is left out", "terminating_element": null, "segregated_element": null, "method": "Periodic cells of alternating semiconductor and contact, each with two interfaces and its own orientation of the contact, which takes the strain. The learned potential PET-MAD chose each cell's endings and arrangement. Our DFT code then relaxed all but the semiconductor's middle in r²SCAN (PAW, 480 eV). A barrier joins r²SCAN's Fermi level to the bulk's HSE06 band edges through the electrostatic potential in that middle, with spin–orbit coupling in the valence edge. It and the interface energy are means of the cell's two interfaces. The interface energy is against the bulk semiconductor and the strained contact, whose strain energy is the learned potential's, at the chemical potentials given, which are in the middle of any range that is left free, and against the pure element for any added atoms. That with no reservoir has each cell at the potentials that favour it least, of those that the two crystals allow. A relaxation has settled once its forces are under 0.12 eV/Å and the next step promises under 0.03 eV, or once they are under 0.35 eV/Å and two steps have gained under 0.03 eV.", "check_against_measurements": {"summary": "This method failed its comparison with measurements on such contacts. Against published hole barriers of 38 contacts on bare or terminated diamond, it was 0.62 eV off (root mean square), and 0.31 eV too high on average. The difference between two contacts or terminations was 0.66 eV off, which ties with the 0.67 eV of predicting none. Compounds and interface energies are unchecked. That comparison came before terminated faces were made to keep their order, and a rerun of most of those cases was no better. The calculated gap is 5.30 eV, against a measured 5.47 (as quoted by Baumann and Nemanich, Journal of Applied Physics 83, 2072, 1998). So these values are this method's, and aren't known to be a real contact's.", "properties": {}}, "notes": ["with one cell, the barrier is that of the arrangement found, and another search could give a different one", "every interface is clean and at 0 K; the search lets the outer 3 to 4 Å of each crystal mix, which for a reactive metal can take up most or all of the contact, as that may be only 11 Å thick", "the search is short and can miss the lowest arrangement, and the barriers have no image lowering or band bending", "the k-mesh is shifted to leave out the zone's centre, so states at a band's very edge aren't sampled; a negative barrier means that the Fermi level lies in the band, and its size is rough", "VASP supplied the band edges' small steps from the k-mesh to the true extrema, and the spin–orbit shift"], "electron_barrier_eV": 4.18, "hole_barrier_eV": 1.12, "hse06_band_gap_eV": 5.3, "interface_energy_J_per_m2": 4.32, "interface_energy_with_no_reservoir_J_per_m2": 4.32, "values_are": "means over the cells", "cells_without_a_result": 0, "barrier_standard_error_eV": 0.14, "barrier_standard_error_is": "from the 0.14 eV by which such a contact's cells usually scatter", "chemical_potentials_against_the_elements_eV": {"C": 0.0, "Mo": -0.11, "Ge": -0.32}, "cells": [{"contact_face": "(100)", "contact_strains_percent": [2.1, 2.1], "area_angstrom2": 25.4, "formula": "C75Ge6Mo18", "electron_barrier_eV": 4.18, "hole_barrier_eV": 1.12, "interface_energy_J_per_m2": 4.32, "rough_electron_barriers_at_the_semiconductors_upper_and_lower_faces_from_the_field_in_its_middle_eV": [4.07, 4.28], "k_mesh": [6, 6, 1], "largest_force_eV_per_angstrom": 0.287, "relaxation_settled": true, "thickest_mixed_layer_angstrom": 0.0, "contact_atoms": 24, "contact_atoms_over_3.6_angstrom_from_the_semiconductors": 16, "structure_from_the_learned_potential": {"lattice_angstrom": [[5.035, 0.0, 0.0], [0.0, 5.035, 0.0], [-1.197, 1.31, 31.752]], "species": ["Ge", "Mo", "Mo", "Mo", "Mo", "Mo", "Ge", "C", "C", "C", "C", "C", "C", "C", "C", "C", "C", "C", "C", "C", "C", "C", "C", "C", "C", "C", "C", "C", "C", "C", "C", "C", "C", "C", "C", "C", "C", "C", "C", "C", "C", "C", "C", "C", "C", "C", "C", "C", "C", "C", "C", "C", "C", "C", "C", "C", "C", "C", "C", "C", "C", "C", "C", "C", "C", "C", "C", "C", "C", "C", "C", "C", "C", "C", "C", "C", "C", "C", "C", "C", "C", "C", "Mo", "Mo", "Mo", "Ge", "Mo", "Mo", "Mo", "Ge", "Mo", "Mo", "Mo", "Ge", "Mo", "Mo", "Mo", "Ge", "Mo"], "cartesian_positions_angstrom": [[1.262, 2.474, -12.127], [2.512, 4.975, -12.101], [0.017, 4.975, -12.101], [3.783, 2.416, -10.471], [1.273, 1.202, -9.826], [1.267, 3.72, -9.758], [3.787, 4.849, -9.724], [1.263, 2.417, -7.998], [3.788, 2.058, -7.979], [1.274, 0.075, -7.985], [3.78, 0.441, -7.885], [2.523, 2.462, -7.166], [5.045, 2.447, -7.161], [5.053, 0.06, -7.123], [2.515, 0.057, -7.109], [2.543, 3.774, -6.278], [5.015, 3.767, -6.28], [2.496, 1.27, -6.167], [0.029, 1.261, -6.171], [1.268, 3.774, -5.382], [3.777, 3.774, -5.364], [3.782, 1.258, -5.318], [1.258, 1.262, -5.296], [3.781, 2.517, -4.444], [1.261, 5.029, -4.445], [3.773, 5.028, -4.447], [1.253, 2.528, -4.448], [2.518, 2.518, -3.561], [2.518, 0.0, -3.561], [0.0, 2.518, -3.561], [0.0, 0.0, -3.561], [2.518, 3.777, -2.67], [2.518, 1.259, -2.67], [0.0, 3.777, -2.67], [0.0, 1.259, -2.67], [3.777, 1.259, -1.78], [3.777, 3.777, -1.78], [1.259, 1.259, -1.78], [1.259, 3.777, -1.78], [3.777, 2.518, -0.89], [3.777, 5.036, -0.89], [1.259, 2.518, -0.89], [1.259, 5.036, -0.89], [0.0, 0.0, 0.0], [0.0, 2.518, 0.0], [2.518, 0.0, 0.0], [2.518, 2.518, 0.0], [0.0, 1.259, 0.89], [0.0, 3.777, 0.89], [2.518, 1.259, 0.89], [2.518, 3.777, 0.89], [1.259, 3.777, 1.78], [1.259, 1.259, 1.78], [3.777, 3.777, 1.78], [3.777, 1.259, 1.78], [1.259, 0.0, 2.67], [1.259, 2.518, 2.67], [3.777, 0.0, 2.67], [3.777, 2.518, 2.67], [2.518, 2.518, 3.561], [2.518, 0.0, 3.561], [5.036, 2.518, 3.561], [5.036, 0.0, 3.561], [5.034, 1.256, 4.444], [2.515, 1.255, 4.443], [2.518, 3.78, 4.456], [-0.004, 3.78, 4.458], [3.78, 1.263, 5.315], [1.249, 1.251, 5.334], [3.773, 3.779, 5.349], [1.26, 3.768, 5.358], [3.772, 2.5, 6.218], [3.766, 0.028, 6.22], [1.256, 2.499, 6.243], [1.256, 0.0, 6.249], [2.527, 2.446, 7.088], [2.525, 0.059, 7.097], [5.02, 0.01, 7.169], [5.026, 2.488, 7.162], [4.876, 3.763, 7.946], [2.515, 1.257, 8.05], [5.018, 1.253, 8.053], [2.673, 3.764, 8.732], [3.83, 1.249, 9.912], [1.319, 1.249, 9.903], [0.112, 3.767, 9.908], [2.603, 3.759, 11.19], [0.065, 2.504, 12.38], [0.064, 5.022, 12.382], [2.58, 1.244, 12.358], [2.583, 3.76, 13.623], [1.33, 1.241, 14.807], [3.836, 1.241, 14.807], [0.067, 3.76, 14.824], [2.586, 3.76, 16.095], [0.067, 2.495, 17.247], [0.066, 5.026, 17.242], [2.586, 1.243, 17.24], [2.585, 3.758, 18.565]]}, "structure_relaxed_in_r2scan": {"lattice_angstrom": [[5.035, 0.0, 0.0], [0.0, 5.035, 0.0], [-1.234, 1.336, 31.82]], "species": ["Ge", "Mo", "Mo", "Mo", "Mo", "Mo", "Ge", "C", "C", "C", "C", "C", "C", "C", "C", "C", "C", "C", "C", "C", "C", "C", "C", "C", "C", "C", "C", "C", "C", "C", "C", "C", "C", "C", "C", "C", "C", "C", "C", "C", "C", "C", "C", "C", "C", "C", "C", "C", "C", "C", "C", "C", "C", "C", "C", "C", "C", "C", "C", "C", "C", "C", "C", "C", "C", "C", "C", "C", "C", "C", "C", "C", "C", "C", "C", "C", "C", "C", "C", "C", "C", "C", "Mo", "Mo", "Mo", "Ge", "Mo", "Mo", "Mo", "Ge", "Mo", "Mo", "Mo", "Ge", "Mo", "Mo", "Mo", "Ge", "Mo"], "cartesian_positions_angstrom": [[1.257, 2.458, -12.172], [2.498, 4.967, -12.13], [0.018, 4.967, -12.13], [3.775, 2.374, -10.587], [1.258, 1.181, -9.857], [1.258, 3.704, -9.814], [3.775, 4.785, -9.741], [1.258, 2.469, -7.983], [3.779, 2.055, -7.986], [1.257, 0.06, -7.982], [3.77, 0.435, -7.902], [2.517, 2.464, -7.165], [5.036, 2.474, -7.162], [5.042, 0.049, -7.132], [2.505, 0.042, -7.127], [2.542, 3.769, -6.276], [5.012, 3.78, -6.273], [2.491, 1.26, -6.183], [0.027, 1.266, -6.184], [1.26, 3.777, -5.374], [3.776, 3.772, -5.358], [3.777, 1.265, -5.328], [1.259, 1.269, -5.312], [3.776, 2.517, -4.448], [1.259, 5.038, -4.451], [3.777, 5.038, -4.454], [1.259, 2.526, -4.448], [2.518, 2.518, -3.561], [2.518, 0.0, -3.561], [0.0, 2.518, -3.561], [0.0, 0.0, -3.561], [2.518, 3.777, -2.67], [2.518, 1.259, -2.67], [0.0, 3.777, -2.67], [0.0, 1.259, -2.67], [3.777, 1.259, -1.78], [3.777, 3.777, -1.78], [1.259, 1.259, -1.78], [1.259, 3.777, -1.78], [3.777, 2.518, -0.89], [3.777, 5.036, -0.89], [1.259, 2.518, -0.89], [1.259, 5.036, -0.89], [0.0, 0.0, 0.0], [0.0, 2.518, 0.0], [2.518, 0.0, 0.0], [2.518, 2.518, 0.0], [0.0, 1.259, 0.89], [0.0, 3.777, 0.89], [2.518, 1.259, 0.89], [2.518, 3.777, 0.89], [1.259, 3.777, 1.78], [1.259, 1.259, 1.78], [3.777, 3.777, 1.78], [3.777, 1.259, 1.78], [1.259, 0.0, 2.67], [1.259, 2.518, 2.67], [3.777, 0.0, 2.67], [3.777, 2.518, 2.67], [2.518, 2.518, 3.561], [2.518, 0.0, 3.561], [5.036, 2.518, 3.561], [5.036, 0.0, 3.561], [5.037, 1.259, 4.44], [2.515, 1.259, 4.447], [2.519, 3.776, 4.46], [0.001, 3.777, 4.459], [3.785, 1.255, 5.323], [1.249, 1.261, 5.331], [3.777, 3.775, 5.354], [1.261, 3.779, 5.355], [3.775, 2.497, 6.232], [3.775, 0.016, 6.237], [1.261, 2.505, 6.24], [1.262, 0.017, 6.241], [2.521, 2.45, 7.089], [2.521, 0.072, 7.097], [5.036, 0.018, 7.164], [5.034, 2.505, 7.162], [5.023, 3.779, 7.955], [2.515, 1.269, 8.074], [5.034, 1.261, 8.047], [2.54, 3.768, 8.757], [3.8, 1.257, 9.95], [1.286, 1.257, 9.95], [0.023, 3.776, 9.946], [2.543, 3.773, 11.233], [0.021, 2.51, 12.409], [0.021, 5.034, 12.409], [2.539, 1.254, 12.394], [2.54, 3.772, 13.662], [1.275, 1.253, 14.839], [3.806, 1.253, 14.838], [0.023, 3.77, 14.86], [2.541, 3.773, 16.132], [0.023, 2.504, 17.263], [0.023, 5.042, 17.26], [2.541, 1.251, 17.263], [2.541, 3.757, 18.589]]}}], "run_times": ["structure search with the learned potential PET-MAD (99 atoms): 709 s on 16 vCPUs (AMD EPYC).", "r²SCAN relaxation in our DFT code (99 atoms): 411 s on 16 vCPUs (Intel Xeon).", "r²SCAN single point in our DFT code (99 atoms): 297 s on 16 vCPUs (Intel Xeon)."]}